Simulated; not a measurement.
{"formula": "NdPdSb2", "space_group": "P4/nmm", "property": "orbital make-up of the electronic states", "method": {"name": "r²SCAN, with Löwdin's projections of the states", "program": "our DFT code", "known_error": "In our tests on 61 crystals, our DFT code and VASP agreed within 0.05 eV on a centre and 1 point on a share nine times in ten, but another choice of orbitals often changes a share by 10 to 60% of itself, and typically moves a centre by 0.1 eV, or by 0.3 for an early metal's d and 0.7 for a metal's p."}, "notes": ["Our DFT code projects the states on free atoms' orbitals, made orthogonal by Löwdin's method, and our own script averages over energy, so counts and shares are approximate.", "A shell's centre is the mean energy of the middle 80% of its filled states, over all its element's atoms, and its marks are the means around their 10% and 90% points. Its count includes its share of the bonds, so a formally empty shell has one too.", "Energies are from the Fermi level, and states are counted down to −12 eV, or −17 for Nd 5d, Sb 5s and Sb 5p. A shell may have gaps between its marks, so its centre is a mean and needn't be a level. Weight in a distant band can pull a mark far out, and the centre too.", "Densities of states are of both spins, and are converged to about 5%, except beside narrow peaks and in dips. Those at the Fermi level are averaged over about 0.1 eV, so beside a steep edge they take in its tail.", "The rest of the states lies in shells that aren't named, such as most elements' outer s, or in no orbital, as between the atoms. Most metals' empty p shells aren't projected on, so their neighbours' counts and shares take in part of that weight.", "The d shell of Nd is wide enough to take in part of the neighbours' states, so its weight in the filled states and at the Fermi level can be too high.", "These states are calculated without spin–orbit coupling, which would split Sb 5p.", "The remaining notes are on the crystal's structure and ground state.", "Nd is calculated as trivalent, with its 4f electrons held in the core, so their moment and levels are left out. Its PAW file is pslibrary's, regenerated with an added f projector that was set by agreement with VASP.", "The ground state's values with spin–orbit coupling are our DFT code's without it, plus the changes that VASP finds in r²SCAN, since our DFT code can't add it with our PAW files that hold 4f electrons in the core."], "structure": {"origin_choice": 2, "cell": {"a": 4.476, "c": 9.943}, "sites": [["Nd", "2c", 0.25, 0.25, 0.2495], ["Pd", "2a", 0.75, 0.25, 0], ["Sb", "2b", 0.75, 0.25, 0.5], ["Sb", "2c", 0.25, 0.25, 0.8507]], "relaxed_in": "r²SCAN", "starting_structure": "a calculated one from the Materials Project"}, "values": {"filled_shells": {"Nd 5d": {"electrons_per_atom": 2.2, "centre_eV": -2.47, "lower_mark_eV": null, "upper_mark_eV": -0.4}, "Pd 4d": {"electrons_per_atom": 9.4, "centre_eV": -3.23, "lower_mark_eV": -4.7, "upper_mark_eV": -1.4}, "Sb 5s": {"electrons_per_atom": 1.6, "centre_eV": -9.5, "lower_mark_eV": -10.8, "upper_mark_eV": -4.9}, "Sb 5p": {"electrons_per_atom": 3.4, "centre_eV": -2.94, "lower_mark_eV": -5.4, "upper_mark_eV": -0.7}}, "states_at_the_fermi_level_per_eV_per_atom": 0.61, "mean_states_per_eV_per_atom_in_ranges_from_the_fermi_level": {"−1.5 to 0 eV": 0.59, "−0.3 to 0 eV": 0.64, "0 to 0.3 eV": 0.49, "0 to 1.5 eV": 0.31}, "shares_at_the_fermi_level_percent": {"Sb 5p": 45, "Nd 5d": 28, "Pd 4d": 21, "Sb 5s": 2, "the rest": 4}, "states_at_the_fermi_level_per_eV_per_atom_of_its_element": {"Nd 5d": 0.68, "Pd 4d": 0.5, "Sb 5s": 0.03, "Sb 5p": 0.54}}, "ground_state": {"method": "r²SCAN", "program": "our DFT code", "energy_above_hull_meV_per_atom": 18, "magnetic_order_without_4f_moments": "none"}, "notes_on_the_results": {"notes": ["Part of Nd 5d lies far down, among the s bands, which pull its lower mark down to −7.7 eV, so that isn't given as a value.", "Within 1.5 eV of the Fermi level the density of states, per eV and atom and averaged over about 0.1 eV, is highest (0.80) at −0.90 eV. Within 1.5 eV of the Fermi level it is lowest (0.18) at +1.15 eV."]}, "run_times": {"this_property": ["Our DFT code, r²SCAN single point with density of states (8 atoms, 256 k-points, 1,575-point k-mesh for the density of states): 21 s on 16 vCPUs (AMD EPYC)."]}}